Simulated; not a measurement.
{"formula": "Cd2TeS", "space_group": "P-4m2", "property": "electric field gradients and quadrupole couplings", "method": {"name": "r²SCAN+rVV10", "program": "dft", "known_error": "In our tests on 74 crystals, 83 quadrupole couplings of various elements lay typically 10% from the measured ones, and within 25% four times in five, though small ones can be far off."}, "notes": ["The gradients are for atoms at rest. Vzz is the tensor's principal value of largest size. A coupling is the size of eQVzz/h, for the isotope's tabulated quadrupole moment Q (Stone, IAEA, INDC(NDS)-0833, 2021).", "Spin–orbit coupling is left out, which can move the gradients at and beside Te. In our tests it moved some heavy elements' by next to nothing, and Bi's in Bi₂Se₃ by over half.", "The remaining notes are on the crystal's structure and ground state.", "Without spin–orbit coupling, a narrow gap in r²SCAN+rVV10 of a compound of Sb, Te, Hg or Tl can be too wide as well as too narrow.", "With spin–orbit coupling a gap in r²SCAN+rVV10 is usually too narrow, so it needn't be nearer the real one than the gap without."], "caution": "The crystal's structure or ground state is in some doubt; see the notes after the results.", "structure": {"cell": {"a": 4.388, "c": 6.136}, "sites": [["Cd", "2g", 0, 0.5, 0.2806], ["Te", "1a", 0, 0, 0], ["S", "1c", 0.5, 0.5, 0.5]], "relaxed_in": "r²SCAN+rVV10", "starting_structure": "a calculated one from the Open Quantum Materials Database"}, "values": {"sites": {"Cd": {"Vzz_1e21_V_per_m2": -1.79, "asymmetry": 0.11}, "Te": {"Vzz_1e21_V_per_m2": 10.7, "asymmetry": 0.0}, "S": {"Vzz_1e21_V_per_m2": -3.59, "asymmetry": 0.0, "Vzz_axis": "along c", "isotope": "33S", "quadrupole_coupling_size_MHz": 6.02, "highest_NQR_line_MHz": 3.01}}}, "ground_state": {"method": "r²SCAN+rVV10", "program": "dft", "energy_above_hull_meV_per_atom": 39, "magnetic_order": "none"}, "notes_on_the_results": {"notes": ["By Löwdin's projections, S's p orbital along the axis of Vzz holds 1.78 electrons, and the two across it 1.73 each on average. These counts move charge from anions to cations, so they compare only between sites with like neighbours, and to about 0.03 electron. In our tests an imbalance of under 0.2 electron followed the gradient poorly.", "The remaining notes are on the crystal's structure and ground state.", "Another structure of this formula, one from Alexandria in space group I-42d, lies 19 meV per atom below the crystal."]}, "run_times": {"this_property": ["r²SCAN+rVV10 single point with electric field gradients (4 atoms, 300 k-points): 9 s on 4 vCPUs (AMD EPYC).", "r²SCAN+rVV10 single point (4 atoms, 300 k-points): 11 s on 4 vCPUs (AMD EPYC).", "Together these used 80 vCPU-seconds."]}}